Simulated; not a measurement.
{"formula": "NbMoCo", "space_group": "Fddd", "property": "Bader charges", "method": {"name": "r²SCAN, with Bader's analysis of the density", "program": "our DFT code", "known_error": "In our tests on over 100 crystals, our DFT code's and VASP's mean charges of an element differed by 0.01 e in the median, and by about 0.3 e at most, in perchlorates, where our DFT code's match a calculation with all the electrons."}, "notes": ["A Bader charge is not an oxidation state: in a salt it's usually smaller, and in an alloy it also counts how the atoms share the space.", "Our own script averages the atoms' charges, and gives any maximum of the density on a bond between two like atoms of a non-metal or metalloid to those atoms.", "Electrons between the atoms, as in an electride, count as an atom's unless the density has a maximum there.", "The remaining notes are on the crystal's structure and ground state.", "r²SCAN puts the magnetic metals Cr, Fe and Co too low in energy beside many of their compounds, so one that has been made can seem unstable, most of all where that element is among its competing phases."], "values": {"mean_charges_e": {"Nb": 0.81, "Mo": 0.16, "Co": -0.97}, "mean_basin_volumes_Å3": {"Nb": 14.6, "Mo": 16.3, "Co": 12.9}}, "structure": {"origin_choice": 2, "cell": {"a": 4.866, "b": 8.4, "c": 17.154}, "sites": [["Nb", "16g", 0.125, 0.125, 0.0451], ["Mo", "16f", 0.125, 0.4527, 0.125], ["Co", "16g", 0.125, 0.125, 0.5017]], "relaxed_in": "r²SCAN", "starting_structure": "a calculated one from the Alexandria database"}, "ground_state": {"method": "r²SCAN", "program": "our DFT code", "energy_above_hull_meV_per_atom": 132, "magnetic_order": "none"}, "run_times": {"this_property": ["Our DFT code, r²SCAN single point with Bader charges (12 atoms, 480 k-points): 76 s on 4 vCPUs (Intel Xeon)."]}}